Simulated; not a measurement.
{"step": "Ni(CO)4* → Ni(CO)3* + CO*", "covered_by": "N(CH3)2*, 3 in the cell, or 2.6 a nm²", "face": "NiSi₂(111)", "about": "Part of a network of reactions for the thermal atomic layer deposition of NiSi2 on itself. The slab was cut from the crystal at rev-vdW-DF2's lattice (a = 5.437 Å), and is 10.9 Å thick, with its lowest 50% of atoms held and Si outermost. In rev-vdW-DF2 it had the lowest surface energy of 18 endings of 9 low-index faces that aren't polar, each in its smallest cell, at chemical potentials midway between those of the film's equilibria with its two neighbouring solids. In rev-vdW-DF2's tests of this slab with Cl, CO and an adatom, a finer k-mesh than the energies' moved an energy of adsorption by up to 0.02 eV (2.5%), a wider cell (where the site was the same) by 0.009 eV (1.1%), and more held layers by 0.01 eV (1.2%), where the percentages are of those energies' mean size.", "method": "Plane-wave PAW DFT in our DFT code. rev-vdW-DF2 made the structures and vibrations, from starts that learned potentials proposed, and r²SCAN+rVV10, optB88-vdW and RPBE are single points on those structures. optB88-vdW is close kin to rev-vdW-DF2, so their agreement shows little. RPBE has no dispersion, so it binds large fragments too weakly, to the slab and to each other. A star marks what is adsorbed. Energies are electronic, with no zero-point energy unless they say so. PET-MAD ran with D3 dispersion. The slab is Ni36Si72, with its lowest 54 atoms held, in a cell of 1.15 nm² by 27.5 Å, with a dipole correction. Its k-mesh is 2×2 shifted for structures and 3×3 shifted for energies, which are extrapolated from a Gaussian smearing of 0.2 eV. Each energy had a search for lower electronic states. rev-vdW-DF2's also tested for a magnet, and the other methods have spin only where it found one. In a bond or a structure the slab's atoms are marked (s) and the layer's (l), and z is from the slab's highest atom under the layer alone. Atoms count as bonded within 1.22 times the sum of their covalent radii plus 0.1 Å, and hollows of different stacking aren't told apart. Wavenumbers are with the slab held still, so by the reduced mass the stretch of a bond to one of its atoms is too low, by up to about half where that atom is much the lighter. The layer is held still too, so the stretch of a heavy atom's bond to one of its light atoms can be several times too low. The layer's copies are spectators, and whatever the equation names is added to them. Every structure has that same count, which stay whole on the slab but are arranged anew, and its energy is taken against the layer alone, as its own search arranged it, which needn't be the lowest way. What is added can squeeze the spectators into the rest of a small cell, which can cost more than on a wide face at this coverage. Only a metal atom that is added, bare or in a complex, may bond to spectators, and not if one of its ligands is their like. Any other bond to one counts as another species, and so as another step. Whether such a layer would form, or last at a process's temperature, isn't tested here. Each reactant and product is at its lowest found, in a cell of its own with the whole layer. But Ni(CO)4* was sought by landing the free molecule, so a lower form may lie behind a barrier. A path may pass through such a form, and the values still count from the given one.", "the_layer_alone_in_rev-vdW-DF2": {"copies_by_their_bonds": {"N to 1 Si": 3}}, "search": "The learned potential PET-MAD began 18 scans and 40 guesses with the bonds half made, tried tops in 80 further arrangements of the spectators, and refined the lowest. DFT tried 3 of its lowest paths, and a lower one may exist. Moves between sites, of the spectators too, are taken to be faster than the step.", "known_errors": ["Against 15 barriers of small molecules on Ru, Rh, Ir and NiAl, derived from measurements (three are those of functionals that match molecular beams, one of them RPBE), the mean absolute error was 0.41 eV (46% of the mean size) in rev-vdW-DF2, 0.50 (55%) in r²SCAN+rVV10, 0.35 (39%) in optB88-vdW and 0.16 (18%) in RPBE. On average rev-vdW-DF2 put the 7 from the gas 0.56 eV (77%) too low, the 5 splittings on the surface 0.29 eV (31%) too low and the 3 recombinations 0.28 eV (22%) too high. In rev-vdW-DF2, 29 differences between them of over 0.2 eV (0.87 on average) were 58% off, and 86% had the right sign. So rev-vdW-DF2 missed our pass mark (0.2 eV and 25%, with differences under 50% off and 85% right in sign). RPBE met it. Trends between faces are barely tested. No measured case had a halogen, a precursor or a large ligand, or was on Mo or a silicide.", "In all 26 whole reactions that were checked against tabulated enthalpies (of metal halides, carbonyls and RuO₄), all four methods put the way from the gaseous precursor to the film too far uphill, by a mean 1.6 to 1.9 eV a molecule (47% to 57% of the mean size). Their spread doesn't show this error, and how it's shared among the steps is unknown.", "That check is of clean faces. Among spectators only two values were checked, water's binding among O on Ru and CO's barrier to burning among O on Rh (with 0.44 of a layer, against the measured 0.5), and the mean absolute error was 0.18 eV (20% of the mean size) in rev-vdW-DF2, 0.33 (37%) in r²SCAN+rVV10, 0.18 (21%) in optB88-vdW and 0.27 (30%) in RPBE. These are too few for a pass.", "A lower arrangement may exist. A fragment that is no step's reactant has seldom had such a start.", "Of 161 random states and tops on covered faces, a search twice as long from another seed found one lower by over 0.1 eV for 29 (18%), by 1.12 eV at most, and only a higher one for 25. It found one for 1 of the 2 that had none.", "In 14 random cases with no spin in the narrower cells, VASP's r²SCAN+rVV10 gave the saddles' heights over their two ends within 0.008 eV of this program's on average (1.0% of their mean size), and 0.04 eV at worst."], "outcome": "The top is a saddle that was converged on DFT's forces, with a negative curvature along its mode. DFT relaxations from its two sides gave the structures before and after it. Those could stop at 0.05 eV/Å, so either may be a shelf and no true minimum.", "top_above_the_reactants_eV": {"covered": {"r²SCAN+rVV10": 0.9, "optB88-vdW": 1.09, "RPBE": 1.89}, "clean": {"rev-vdW-DF2": 0.44, "r²SCAN+rVV10": 0.42, "optB88-vdW": 0.51, "RPBE": 0.98}}, "top_above_the_free_molecule_eV": {"covered": {"r²SCAN+rVV10": 0.25, "optB88-vdW": 0.31, "RPBE": 2.37, "signs": "agree"}, "clean": {"rev-vdW-DF2": 0.07, "r²SCAN+rVV10": -0.01, "optB88-vdW": 0.01, "RPBE": 1.18}}, "rise_of_the_top_from_the_clean_face_eV": {"r²SCAN+rVV10": 0.26, "optB88-vdW": 0.3, "RPBE": 1.19, "signs": "agree"}, "rates": {"about": "By transition-state theory, at kT/h over the highest in free energy of the top and the two sides, with no tunnelling, diffusion or count of equivalent paths. Where two fragments meet, a constant is per site, and is to be multiplied by both coverages. The adsorbate's atoms vibrate harmonically on a rigid slab, with imaginary modes and those under 50 cm⁻¹ raised to that, which understates the entropy of what is loosely bound. They leave out the layer's own vibrations and the entropy of its arrangements. The products apart have no energy here, so no rise to them is counted.", "°C": [200, 300, 400], "forward": {"rev-vdW-DF2_zero_point_change_to_the_top_eV": -0.07, "rev-vdW-DF2_prefactor_over_the_top_at_300_°C_per_s": "7.8e+10", "log10_rate_constant_per_s": {"rev-vdW-DF2": [1.4, 3.0, 4.2], "r²SCAN+rVV10": [2.1, 3.6, 4.7], "optB88-vdW": [0.1, 2.0, 3.3], "RPBE": [-8.5, -5.1, -2.7], "range": [10.6, 8.7, 7.4], "range_without_RPBE": [2.0, 1.6, 1.4]}}, "from_the_gas": {"about": "Of an ideal gas that is trapped at every collision, and then either leaves or takes this step, on 15 sites a nm². It assumes a free way to where the path begins, which may be a ready hole in the layer, so the real chance may be orders of magnitude lower.", "collisions_per_site_and_s_at_10_Pa": [6200.0, 5600.0, 5200.0], "log10_chance_per_collision_if_the_way_in_is_free": {"rev-vdW-DF2": [-9.8, -9.0, -8.3], "r²SCAN+rVV10": [-8.1, -7.6, -7.2], "optB88-vdW": [-8.8, -8.1, -7.6], "RPBE": [-30.7, -26.2, -23.0], "range": [22.6, 18.6, 15.8], "range_without_RPBE": [1.7, 1.4, 1.1]}}}, "in_rev-vdW-DF2": {"apart": {"Ni(CO)4*": "it lies clear of the slab"}, "along_the_path": {"before": {"eV_against_the_top_on_the_structures_mesh": -0.38, "parting_Ni1–C2_Å": 1.79, "bonded": "Ni to 1 Ni and 1 Si; C to 1 Si (×2)"}, "top": {"eV_against_the_top_on_the_structures_mesh": 0.0, "parting_Ni1–C2_Å": 1.92, "bonded": "Ni to 1 Ni and 2 Si; C to 1 Si (×3)"}, "after": {"eV_against_the_top_on_the_structures_mesh": -0.69, "parting_Ni1–C2_Å": 4.04, "bonded": "Ni to 1 Ni and 1 Si; C to 1 Ni and 1 Si"}}, "at_the_top": {"bonds_to_the_slab_Å": {"Ni1–Ni(s)": [2.61], "Ni1–Si(s)": [2.63, 2.68], "C2–Si(s)": [2.13], "C4–Si(s)": [1.99], "C8–Si(s)": [2.0]}, "own_bonds_Å": {"Ni1–C2": 1.92, "C2–O3": 1.17, "Ni1–C4": 2.0, "C4–O5": 1.18, "Ni1–C6": 1.79, "C6–O7": 1.15, "Ni1–C8": 1.99, "C8–O9": 1.19}, "bader_charge_e": -1.49, "bader_charges_e": {"Ni1": 0.45, "C2": 0.6, "O3": -1.08, "C4": 0.46, "O5": -1.07, "C6": 0.95, "O7": -1.1, "C8": 0.4, "O9": -1.08}, "work_function_eV": {"the_layer_alone": 3.94, "with_it": 4.56}, "wavenumbers_cm-1": "103i 46 73 84 88 106 116 121 148 170 224 240 266 279 287 319 326 352 388 428 443 457 489 1726 1775 1810 1997", "to_the_nearest_spectators_Å": ["O9–H(l) 2.51", "O3–N(l) 2.99", "O3–C(l) 3.08"], "structure_Å": "Ni1 0.00 0.00 1.61; C2 -1.89 0.10 1.89; O3 -2.66 0.15 2.77; C4 1.99 0.05 1.74; O5 2.72 0.26 2.64; C6 0.06 -1.30 2.84; O7 0.07 -2.01 3.75; C8 0.13 1.97 1.86; O9 0.30 2.54 2.88; Ni(s) 0.02 0.34 -0.98; Si(s) 1.93 -0.71 -0.11; Si(s) -1.88 -0.71 -0.08; Si(s) 0.00 2.55 -0.06; H(l) -0.19 4.83 1.96; N(l) -4.12 2.54 1.72; C(l) -3.50 -2.79 2.40"}}, "notes": ["The two faces' tops are bound in unlike ways, so their difference includes a change of path.", "In RPBE the reactant lies above the free molecule at this structure, so barriers and rates from that state mean little there."], "doubts": ["Some of these results are doubtful; see the notes after them."], "notes_on_the_results": {"doubts": ["In rev-vdW-DF2 1 of 6 starts of Ni(CO)4* didn't stay as they were. The lowest of those became Ni(CO)3* + CO*, 0.40 eV above the given state, which may be short-lived."]}, "run_times": ["a search for a fragment's layers with the learned potential PET-MAD (189 atoms): 6,676 s on 16 vCPUs (AMD EPYC).", "anneals by molecular dynamics, and relaxations with a learned potential, and not DFT (135 atoms): 94 s on one shared H100.", "relaxations with a learned potential, and not DFT (135 atoms): 1 s on one shared H100.", "rev-vdW-DF2 relaxation of a slab in our DFT code, 4 runs (135 atoms): 136 to 416 s each on 16 vCPUs (AMD EPYC).", "rev-vdW-DF2 single point on a slab in our DFT code, with a search for lower electronic states, 3 runs (135 to 144 atoms): 31 to 1,075 s each on 16 vCPUs (AMD EPYC, Intel Xeon).", "a search for a fragment's poses with the learned potential PET-MAD (117 atoms): 2,075 s on 16 vCPUs (Intel Xeon).", "a search for a step's saddles with the learned potential PET-MAD, 2 runs (117 to 144 atoms): 3,705 to 4,549 s each on 16 vCPUs (AMD EPYC, Intel Xeon).", "a search for a fragment's poses among spectators with the learned potential PET-MAD (144 atoms): 3,122 s on 16 vCPUs (Intel Xeon).", "rev-vdW-DF2 search for a saddle and its ends in our DFT code, with the learned potential PET-MAD choosing the steps (144 atoms): 1,823 s on 16 vCPUs (AMD EPYC).", "r²SCAN+rVV10 single point on a slab in our DFT code, with a search for lower electronic states, 2 runs (135 to 144 atoms): 149 to 558 s each on 16 vCPUs (AMD EPYC, Intel Xeon).", "optB88-vdW single point on a slab in our DFT code, with a search for lower electronic states, 2 runs (135 to 144 atoms): 60 to 66 s each on 16 vCPUs (AMD EPYC).", "RPBE single point on a slab in our DFT code, with a search for lower electronic states, 2 runs (135 to 144 atoms): 40 to 79 s each on 16 vCPUs (AMD EPYC, Intel Xeon).", "rev-vdW-DF2 force constants of an adsorbate by finite differences in our DFT code, 2 runs (144 atoms): 795 to 1,825 s each on 16 vCPUs (AMD EPYC, Intel Xeon)."]}